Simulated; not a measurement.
{"series": "Ions by the loss of F from IrFₙ, in the gas", "what_changes": "the number of F ligands, n", "about": "These values are gathered from the members' own records, and the series may have further members that aren't given here. A pair of members is compared in the methods that have both. The methods disagree on it if two put it in opposite orders, each by more than any stated margin, and it's otherwise too close to tell if one is within that margin. Signs are counted likewise. A percentage is null where the mean size is within the margin. Agreement between methods doesn't show that they're right.", "quantities": [{"quantity": "the threshold at 0 K of dissociative attachment, with the electron on what is lost, in eV", "methods_and_checks": ["A threshold is the least energy that an electron has to bring for the parts at rest, with no barrier or resonance calculated, and a negative one means that the step gives out energy. Single points in PySCF, in a triple-zeta basis with diffuse functions (quadruple zeta for CCSD(T)), on ωB97X-D3(BJ) structures, with a shared spin–orbit shift and, unless the value is vertical, zero-point energy. A member may never have been made. Each ion has the lowest form that any start reached. Other isomers weren't searched for, and may lie lower. Thresholds of attachment aren't checked against measurements."], "members": [{"member": "e⁻ + IrF → Ir + F⁻", "note": "The spin–orbit shift, which is only rough for a transition metal's ions, is 0.18 eV for this value.", "ωB97M-V": 0.84, "PBE0-D3(BJ)": 0.72, "r²SCAN-D4": 1.03, "B2GP-PLYP-D3(BJ)": 0.64, "CCSD(T)": 0.68}, {"member": "e⁻ + IrF2 → IrF + F⁻", "ωB97M-V": 1.58, "PBE0-D3(BJ)": 1.65, "r²SCAN-D4": 1.48, "B2GP-PLYP-D3(BJ)": 1.47, "CCSD(T)": 1.53}, {"member": "e⁻ + IrF3 → IrF2 + F⁻", "ωB97M-V": -0.35, "PBE0-D3(BJ)": -0.14, "r²SCAN-D4": 0.35, "B2GP-PLYP-D3(BJ)": -0.31, "CCSD(T)": -0.27}, {"member": "e⁻ + IrF4 → IrF3 + F⁻", "ωB97M-V": 0.43, "PBE0-D3(BJ)": 0.64, "r²SCAN-D4": 1.0, "B2GP-PLYP-D3(BJ)": 0.45, "CCSD(T)": 0.46}, {"member": "e⁻ + IrF5 → IrF4 + F⁻", "note": "The spin–orbit shift, which is only rough for a transition metal's ions, is 0.32 eV for this value.", "ωB97M-V": -1.46, "PBE0-D3(BJ)": -1.29, "r²SCAN-D4": -1.1, "B2GP-PLYP-D3(BJ)": -1.43, "CCSD(T)": -1.49}, {"member": "e⁻ + IrF6 → IrF5 + F⁻", "note": "The spin–orbit shift, which is only rough for a transition metal's ions, is 0.34 eV for this value.", "ωB97M-V": -0.48, "PBE0-D3(BJ)": -0.14, "r²SCAN-D4": 0.38, "B2GP-PLYP-D3(BJ)": -0.28}], "agreement": {"margin": 0.05, "all methods": {"on_each_member's_sign": {"agree": 4, "disagree": 2}, "on_each_pair's_order": {"agree": 13, "disagree": 0, "too_close_to_tell": 2}}, "PBE0-D3(BJ) against ωB97M-V": {"on_each_member's_sign": {"agree": 6, "disagree": 0}, "on_each_pair's_order": {"agree": 14, "disagree": 0, "too_close_to_tell": 1}, "mean_difference": 0.147, "mean_absolute_difference_as_percent_of_the_mean_size": 21.8, "mean_absolute_difference_in_changes_between_members_as_percent_of_their_mean_size": 13.8}, "r²SCAN-D4 against ωB97M-V": {"on_each_member's_sign": {"agree": 4, "disagree": 2}, "on_each_pair's_order": {"agree": 13, "disagree": 0, "too_close_to_tell": 2}, "mean_difference": 0.43, "mean_absolute_difference_as_percent_of_the_mean_size": 54.1, "mean_absolute_difference_in_changes_between_members_as_percent_of_their_mean_size": 32.8}, "B2GP-PLYP-D3(BJ) against ωB97M-V": {"on_each_member's_sign": {"agree": 6, "disagree": 0}, "on_each_pair's_order": {"agree": 14, "disagree": 0, "too_close_to_tell": 1}, "mean_difference": -0.00333, "mean_absolute_difference_as_percent_of_the_mean_size": 11.7, "mean_absolute_difference_in_changes_between_members_as_percent_of_their_mean_size": 12.3}, "CCSD(T) against ωB97M-V": {"on_each_member's_sign": {"agree": 5, "disagree": 0}, "on_each_pair's_order": {"agree": 10, "disagree": 0}, "mean_difference": -0.026, "mean_absolute_difference_as_percent_of_the_mean_size": 7.5, "mean_absolute_difference_in_changes_between_members_as_percent_of_their_mean_size": 7.7}}}, {"quantity": "the threshold at 0 K of dissociative ionisation, in eV", "methods_and_checks": ["A threshold is the least energy that an electron has to bring for the parts at rest, with no barrier or resonance calculated, and a negative one means that the step gives out energy. Single points in PySCF, in a triple-zeta basis with diffuse functions (quadruple zeta for CCSD(T)), on ωB97X-D3(BJ) structures, with a shared spin–orbit shift and, unless the value is vertical, zero-point energy. A member may never have been made. Each ion has the lowest form that any start reached. Other isomers weren't searched for, and may lie lower. The check that follows covers only the members that are marked as within it. On 16 measured thresholds of dissociative ionisation (of halomethanes, three hydrides and three carbonyls), ωB97M-V is off by a mean of 0.25 eV (2.1%), which passes the limit of 3% that was set beforehand, as do its trends."], "members": [{"member": "e⁻ + IrF → Ir⁺ + F + 2 e⁻", "note": "The methods disagree on the spin of Ir⁺: the triplet is lower in ωB97M-V, by up to 0.13 eV. The relaxed Ir⁺ is taken as the quintet in every method. The spin–orbit shift, which is only rough for a transition metal's ions, is 0.23 eV for this value.", "ωB97M-V": 13.04, "PBE0-D3(BJ)": 12.8, "r²SCAN-D4": 13.16, "B2GP-PLYP-D3(BJ)": 12.8, "CCSD(T)": 12.69}, {"member": "e⁻ + IrF2 → IrF⁺ + F + 2 e⁻", "ωB97M-V": 14.26, "PBE0-D3(BJ)": 14.21, "r²SCAN-D4": 14.26, "B2GP-PLYP-D3(BJ)": 14.25, "CCSD(T)": 14.25}, {"member": "e⁻ + IrF3 → IrF2⁺ + F + 2 e⁻", "ωB97M-V": 13.69, "PBE0-D3(BJ)": 13.53, "r²SCAN-D4": 13.74, "B2GP-PLYP-D3(BJ)": 13.6, "CCSD(T)": 13.6}, {"member": "e⁻ + IrF4 → IrF3⁺ + F + 2 e⁻", "note": "The methods disagree on the spin of IrF3⁺: the quartet is lower in PBE0-D3(BJ) and r²SCAN-D4, by up to 0.18 eV. The relaxed IrF3⁺ is taken as the doublet in every method. The spin–orbit shift, which is only rough for a transition metal's ions, is 0.40 eV for this value.", "ωB97M-V": 14.6, "PBE0-D3(BJ)": 14.6, "r²SCAN-D4": 14.92, "B2GP-PLYP-D3(BJ)": 14.54, "CCSD(T)": 14.63}, {"member": "e⁻ + IrF5 → IrF4⁺ + F + 2 e⁻", "note": "The quintet of IrF4⁺ lies too close to its triplet to be sure of its spin. The singlet of IrF4⁺ lies too close to its triplet to be sure of its spin.", "ωB97M-V": 14.14, "PBE0-D3(BJ)": 13.94, "r²SCAN-D4": 13.79, "B2GP-PLYP-D3(BJ)": 13.83, "CCSD(T)": 13.99}, {"member": "e⁻ + IrF6 → IrF5⁺ + F + 2 e⁻", "ωB97M-V": 15.12, "PBE0-D3(BJ)": 15.02, "r²SCAN-D4": 15.15, "B2GP-PLYP-D3(BJ)": 15.02}], "agreement": {"margin": 0.05, "all methods": {"on_each_member's_sign": {"agree": 6, "disagree": 0}, "on_each_pair's_order": {"agree": 14, "disagree": 0, "too_close_to_tell": 1}}, "PBE0-D3(BJ) against ωB97M-V": {"on_each_member's_sign": {"agree": 6, "disagree": 0}, "on_each_pair's_order": {"agree": 15, "disagree": 0}, "mean_difference": -0.125, "mean_absolute_difference_as_percent_of_the_mean_size": 0.9, "mean_absolute_difference_in_changes_between_members_as_percent_of_their_mean_size": 12.9}, "r²SCAN-D4 against ωB97M-V": {"on_each_member's_sign": {"agree": 6, "disagree": 0}, "on_each_pair's_order": {"agree": 14, "disagree": 0, "too_close_to_tell": 1}, "mean_difference": 0.0283, "mean_absolute_difference_as_percent_of_the_mean_size": 1.0, "mean_absolute_difference_in_changes_between_members_as_percent_of_their_mean_size": 28.2}, "B2GP-PLYP-D3(BJ) against ωB97M-V": {"on_each_member's_sign": {"agree": 6, "disagree": 0}, "on_each_pair's_order": {"agree": 15, "disagree": 0}, "mean_difference": -0.135, "mean_absolute_difference_as_percent_of_the_mean_size": 1.0, "mean_absolute_difference_in_changes_between_members_as_percent_of_their_mean_size": 15.5}, "CCSD(T) against ωB97M-V": {"on_each_member's_sign": {"agree": 5, "disagree": 0}, "on_each_pair's_order": {"agree": 10, "disagree": 0}, "mean_difference": -0.114, "mean_absolute_difference_as_percent_of_the_mean_size": 0.9, "mean_absolute_difference_in_changes_between_members_as_percent_of_their_mean_size": 24.4}}}, {"quantity": "the threshold at 0 K of dissociative attachment, with the electron on what remains, in eV", "methods_and_checks": ["A threshold is the least energy that an electron has to bring for the parts at rest, with no barrier or resonance calculated, and a negative one means that the step gives out energy. Single points in PySCF, in a triple-zeta basis with diffuse functions (quadruple zeta for CCSD(T)), on ωB97X-D3(BJ) structures, with a shared spin–orbit shift and, unless the value is vertical, zero-point energy. A member may never have been made. Each ion has the lowest form that any start reached. Other isomers weren't searched for, and may lie lower. Thresholds of attachment aren't checked against measurements."], "members": [{"member": "e⁻ + IrF → Ir⁻ + F", "note": "ωB97M-V is 0.41 eV from CCSD(T) for this value, so the main value is unsure. The spin–orbit shift, which is only rough for a transition metal's ions, is 0.40 eV for this value.", "ωB97M-V": 2.78, "PBE0-D3(BJ)": 2.53, "r²SCAN-D4": 2.73, "B2GP-PLYP-D3(BJ)": 2.49, "CCSD(T)": 2.37}, {"member": "e⁻ + IrF2 → IrF⁻ + F", "ωB97M-V": 3.31, "PBE0-D3(BJ)": 3.14, "r²SCAN-D4": 2.99, "B2GP-PLYP-D3(BJ)": 3.07, "CCSD(T)": 2.97}, {"member": "e⁻ + IrF3 → IrF2⁻ + F", "ωB97M-V": 0.49, "PBE0-D3(BJ)": 0.53, "r²SCAN-D4": 0.83, "B2GP-PLYP-D3(BJ)": 0.32, "CCSD(T)": 0.29}, {"member": "e⁻ + IrF4 → IrF3⁻ + F", "note": "The doublet of IrF3⁻ lies too close to its quartet to be sure of its spin.", "ωB97M-V": 0.82, "PBE0-D3(BJ)": 1.03, "r²SCAN-D4": 1.51, "B2GP-PLYP-D3(BJ)": 0.85, "CCSD(T)": 0.79}, {"member": "e⁻ + IrF5 → IrF4⁻ + F", "ωB97M-V": -2.44, "PBE0-D3(BJ)": -2.15, "r²SCAN-D4": -1.64, "B2GP-PLYP-D3(BJ)": -2.3, "CCSD(T)": -2.46}, {"member": "e⁻ + IrF6 → IrF5⁻ + F", "note": "ωB97M-V lies 0.40 eV outside the other functionals' range for this value, so the main value is unsure. In smaller compounds of transition metals where it did so, CCSD(T) usually lay towards the others. The spin–orbit shift, which is only rough for a transition metal's ions, is 0.38 eV for this value.", "ωB97M-V": -2.22, "PBE0-D3(BJ)": -1.66, "r²SCAN-D4": -0.73, "B2GP-PLYP-D3(BJ)": -1.83}], "agreement": {"margin": 0.05, "all methods": {"on_each_member's_sign": {"agree": 6, "disagree": 0}, "on_each_pair's_order": {"agree": 15, "disagree": 0}}, "PBE0-D3(BJ) against ωB97M-V": {"on_each_member's_sign": {"agree": 6, "disagree": 0}, "on_each_pair's_order": {"agree": 15, "disagree": 0}, "mean_difference": 0.113, "mean_absolute_difference_as_percent_of_the_mean_size": 12.6, "mean_absolute_difference_in_changes_between_members_as_percent_of_their_mean_size": 12.7}, "r²SCAN-D4 against ωB97M-V": {"on_each_member's_sign": {"agree": 6, "disagree": 0}, "on_each_pair's_order": {"agree": 15, "disagree": 0}, "mean_difference": 0.492, "mean_absolute_difference_as_percent_of_the_mean_size": 30.6, "mean_absolute_difference_in_changes_between_members_as_percent_of_their_mean_size": 27.1}, "B2GP-PLYP-D3(BJ) against ωB97M-V": {"on_each_member's_sign": {"agree": 6, "disagree": 0}, "on_each_pair's_order": {"agree": 15, "disagree": 0}, "mean_difference": -0.0233, "mean_absolute_difference_as_percent_of_the_mean_size": 10.4, "mean_absolute_difference_in_changes_between_members_as_percent_of_their_mean_size": 10.8}, "CCSD(T) against ωB97M-V": {"on_each_member's_sign": {"agree": 5, "disagree": 0}, "on_each_pair's_order": {"agree": 10, "disagree": 0}, "mean_difference": -0.2, "mean_absolute_difference_as_percent_of_the_mean_size": 10.2, "mean_absolute_difference_in_changes_between_members_as_percent_of_their_mean_size": 7.9}}}]}